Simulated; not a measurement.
{"formula": "SrCuAlS3", "space_group": "P2_1/m", "property": "orbital make-up of the electronic states", "method": {"name": "r²SCAN, with Löwdin's projections of the states", "program": "our DFT code", "known_error": "In our tests on 61 crystals, our DFT code and VASP agreed within 0.05 eV on a centre and 1 point on a share nine times in ten, but another choice of orbitals often changes a share by 10 to 60% of itself, and typically moves a centre by 0.1 eV, or by 0.3 for an early metal's d and 0.7 for a metal's p."}, "notes": ["Our DFT code projects the states on free atoms' orbitals, made orthogonal by Löwdin's method, and our own script averages over energy, so counts and shares are approximate.", "A shell's centre is the mean energy of the middle 80% of its filled states, over all its element's atoms, and its marks are the means around their 10% and 90% points. Its count includes its share of the bonds, so a formally empty shell has one too.", "Energies are from the valence-band top, and states are counted down to −12 eV, or −17 for Al 3p and S 3p. A shell may have gaps between its marks, so its centre is a mean and needn't be a level. Weight in a distant band can pull a mark far out, and the centre too.", "The shares of the highest filled and the lowest empty state are means over any states that are degenerate with them. Those within 0.3 eV can differ, since a flatter band nearby can outweigh that state.", "The empty d shell of Sr is projected on for the shares, and not for the counts.", "The d shell of Sr is wide enough to take in part of the neighbours' states, so its weight in the filled states can be too high.", "The remaining notes are on the crystal's structure and ground state.", "r²SCAN puts Cu's and Ag's filled d levels too high, so such a compound's gap is typically 0.6 to 1.1 eV too narrow, and can close."], "caution": "Some of these results are doubtful; see the notes after them.", "values": {"filled_shells": {"Cu 3d": {"electrons_per_atom": 9.8, "centre_eV": -2.37, "lower_mark_eV": -4.3, "upper_mark_eV": -1.0}, "Al 3p": {"electrons_per_atom": 1.7, "centre_eV": null, "lower_mark_eV": null, "upper_mark_eV": -3.3}, "S 3p": {"electrons_per_atom": 5.0, "centre_eV": -3.76, "lower_mark_eV": -6.1, "upper_mark_eV": -1.4}}, "shares_within_0.3_eV_of_the_valence_band_top_percent": {"S 3p": 50, "Cu 3d": 45, "Sr 4d": 3, "the rest": 2}, "shares_within_0.3_eV_of_the_conduction_band_bottom_percent": {"Sr 4d": 35, "S 3p": 16, "Cu 3d": 2, "Al 3p": 1, "the rest": 47}, "shares_of_the_highest_filled_state_percent": {"S 3p": 55, "Cu 3d": 42, "Sr 4d": 2, "the rest": 1}, "shares_of_the_lowest_empty_state_percent": {"Sr 4d": 42, "S 3p": 15, "Cu 3d": 3, "the rest": 40}}, "structure": {"cell": {"a": 7.713, "b": 3.749, "c": 8.392, "beta": 106.39}, "sites": [["Sr", "2e", 0.2043, 0.25, 0.2541], ["Cu", "2e", 0.0737, 0.25, 0.5855], ["Al", "2e", 0.6684, 0.25, 0.15], ["S", "2e", 0.1222, 0.25, 0.8682], ["S", "2e", 0.5486, 0.25, 0.8559], ["S", "2e", 0.7555, 0.25, 0.45]], "relaxed_in": "r²SCAN", "starting_structure": "a calculated one from the Open Quantum Materials Database"}, "ground_state": {"method": "r²SCAN", "program": "our DFT code", "energy_above_hull_meV_per_atom": 103, "magnetic_order": "none"}, "notes_on_the_results": {"notes": ["Part of Al 3p lies far down, among the s bands, which pull its lower mark down to −14.0 eV, and can pull its centre too, which comes out at −7.99 eV, so neither is given as a value.", "The rest of the states lies in shells that aren't named, such as most elements' outer s, or in no orbital, as between the atoms. At the conduction-band bottom it is so large that the named shells are a poor description. Most metals' empty p shells aren't projected on, so their neighbours' counts and shares take in part of that weight."]}, "run_times": {"this_property": ["Our DFT code, r²SCAN single point with density of states, 2 runs (12 atoms, 84 k-points, 840-point k-mesh for the density of states): 19 to 22 s each on 16 vCPUs (AMD EPYC).", "Of these, the runs added for the analysis of the shells (methods run: r²SCAN) used 5.9 vCPU-minutes.", "Of these, the runs added for the analysis of the band edges (methods run: r²SCAN) used 5.1 vCPU-minutes.", "A calculation may also rest on runs that weren't added for it."]}}